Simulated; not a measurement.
{"formula": "BF3", "space_group": "P2_1/c", "property": "electric field gradients and quadrupole couplings", "method": {"name": "r²SCAN+rVV10", "program": "dft", "known_error": "In our tests on 74 crystals, 83 quadrupole couplings of various elements lay typically 10% from the measured ones, and within 25% four times in five, though small ones can be far off."}, "notes": ["The gradients are for atoms at rest. Vzz is the tensor's principal value of largest size. A coupling is the size of eQVzz/h, for the isotope's tabulated quadrupole moment Q (Stone, IAEA, INDC(NDS)-0833, 2021). A site's number counts its element's sites in the structure's order.", "The remaining notes are on the crystal's structure and ground state.", "In a crystal of molecules, the gap in r²SCAN+rVV10 was typically 35 to 45% narrower than by G₀W₀ in our tests."], "caution": "The crystal's structure or ground state is in some doubt; see the notes after the results.", "structure": {"cell": {"a": 4.441, "b": 13.515, "c": 6.96, "beta": 106.91}, "sites": [["B", "4e", -0.0015, 0.1155, 0.2371], ["B", "4e", 0.3516, 0.6356, 0.7837], ["F", "4e", 0.0575, 0.1178, 0.0621], ["F", "4e", 0.2657, 0.578, 0.2483], ["F", "4e", 0.2074, 0.1516, 0.3971], ["F", "4e", 0.2288, 0.7165, 0.8364], ["F", "4e", 0.2577, 0.549, 0.8315], ["F", "4e", 0.4382, 0.1419, 0.8137]], "relaxed_in": "r²SCAN+rVV10", "starting_structure": "a measured one from the Crystallography Open Database"}, "values": {"sites": {"B1": {"Vzz_1e21_V_per_m2": 2.64, "asymmetry": 0.07, "Vzz_axis": "at 90° to its shortest bond (to F)", "isotope": "11B", "quadrupole_coupling_size_MHz": 2.59, "highest_NQR_line_MHz": 1.3}, "B2": {"Vzz_1e21_V_per_m2": 2.62, "asymmetry": 0.1, "Vzz_axis": "at 90° to its shortest bond (to F)", "isotope": "11B", "quadrupole_coupling_size_MHz": 2.57, "highest_NQR_line_MHz": 1.29}, "F1": {"Vzz_1e21_V_per_m2": 14.0, "asymmetry": 0.53}, "F2": {"Vzz_1e21_V_per_m2": 13.7, "asymmetry": 0.58}, "F3": {"Vzz_1e21_V_per_m2": 14.5, "asymmetry": 0.53}, "F4": {"Vzz_1e21_V_per_m2": 14.4, "asymmetry": 0.52}, "F5": {"Vzz_1e21_V_per_m2": 14.5, "asymmetry": 0.54}, "F6": {"Vzz_1e21_V_per_m2": 13.7, "asymmetry": 0.59}}}, "ground_state": {"method": "r²SCAN+rVV10", "program": "dft", "energy_above_hull_meV_per_atom": 0, "magnetic_order": "none"}, "notes_on_the_results": {"notes": ["By Löwdin's projections, B1's p orbital along the axis of Vzz holds 0.45 electrons, and the two across it 0.52 each on average; B2's p orbital along the axis of Vzz holds 0.44 electrons, and the two across it 0.52 each on average. These counts move charge from anions to cations, so they compare only between sites with like neighbours, and to about 0.03 electron. In our tests an imbalance of under 0.2 electron followed the gradient poorly.", "The remaining notes are on the crystal's structure and ground state.", "The crystal's relaxation moved far from the starting structure.", "Its volume ends 16% smaller and its cell's a ends 7% shorter than in the measured structure from which it began. The calculation leaves out thermal and zero-point expansion."]}, "run_times": {"this_property": ["r²SCAN+rVV10 single point with electric field gradients (32 atoms, 96 k-points): 14 s on 16 vCPUs (AMD EPYC).", "r²SCAN+rVV10 single point (32 atoms, 96 k-points): 23 s on 16 vCPUs (AMD EPYC).", "Together these used 9.9 vCPU-minutes."]}}